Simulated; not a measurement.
{"subject": "Segregation of S in place of Si to the coincidence interface of tetragonal MoSi2(110) with O-terminated α-quartz SiO2(0001)", "series": ["Guests in place of Si at the coincidence interface of tetragonal MoSi2(110) with O-terminated α-quartz SiO2(0001), in which the guest changes", "S in place of Si at the interfaces of MoSi2 (C11b), in which the other material or the faces that meet changes"], "method": "Plane-wave PAW r²SCAN, at a cutoff of 540 eV, with no spin–orbit coupling, zero-point energy or entropy. The periodic cell has 260 sites and one guest for every 1.59 nm² of the interface, 13.6 Å from its images. Its size is fixed, and its second interface, whose atoms are held, is 11.6 Å away across the MoSi2. The learned potential PET-MAD proposed forms at the interface from 94 starts. r²SCAN relaxed 6 of those forms, mostly the likeliest to be lowest. The perfect crystal, in a cell of 81 sites, was searched likewise. Throughout, the perfect crystal included, the guest replaces one Si atom. It may prefer another sort of site, which isn't compared here. A guest beside a vacancy wasn't tried, and a large one may lie lower there. Nor was it tried on the sites of the SiO2 or inside that, where it may lie lower. Relaxations ran to 0.015 eV/Å, looser than the program's default, on 2 k-points with a Gaussian smearing of 0.25 eV. Each energy is a single point on 16 k-points, at a smearing of 0.15 eV, with a search for lower electronic states, extrapolated to no smearing. In those the program solves a few k-points and interpolates to the rest, which isn't its default, and the search's trials take a coarser mesh. The other cells' meshes are about as dense. The other methods are such single points on r²SCAN's lowest structures, scaled to their own volume of MoSi2: PBEsol (510 eV, lengths × 0.9978) and RPBE (510 eV, lengths × 1.0101). Neighbours are an element's atoms up to 1.25 times as far as its nearest. A segregation energy is a form's energy less that of the guest's lowest form in the perfect crystal, so a negative one means that the interface binds it. The perfect crystal's lowest form was also relaxed in r²SCAN in a cell of 432 sites. That changes its lowest energy by -0.15 eV in r²SCAN, -0.11 eV in PBEsol and -0.08 eV in RPBE, and the segregation energies count from there. Whether the guest would dissolve or precipitate isn't tested.", "known_errors": "In our tests on 6 cases at interfaces, twice the area moved the lowest segregation energy by 0.04 eV on average (8% of the mean size, and at most 0.11 eV), and the change in the work of separation by 0.07 eV on average (8% of the mean size, and at most 0.18 eV). Harder searches on other potentials found a form over 0.05 eV lower, in the bulk or at the interface, in none of 20 random cases, and on the faces in 4 of 20. None of those tests had a compound wire or SiO2. In MoSi2 and WSi2 a defect's energy can converge slowly with the cell's size. So a weak binding's sign may differ at a lower coverage. ", "lab_check": "Too few measurements could be compared to pass or fail our segregation energies at interfaces. Against the only one, a loosely measured enthalpy at Al's interface with Al₂O₃, r²SCAN bound the guest too weakly, by 57% of the measured size.", "clean_interface": {"method": "r²SCAN", "surface_cells_of_wire_and_partner": [9, 7], "angle_between_their_shortest_lattice_vectors_deg": 19.0, "wire_strain_percent": 0, "partner_principal_strains_percent": [4.4, 4.0], "wire_thickness_A": 11.6, "partner_thickness_A": 11.3, "wire_atoms_in_a_full_layer": 27, "wire_atoms_added_at_the_interface": 6, "wires_outer_layers": [{"atoms": 6, "spacing_from_the_partners_first_layer_A": 0.84}, {"atoms": 27, "spacing_from_the_partners_first_layer_A": 2.99}], "pairs_across_the_interface": {"Mo-O": {"shortest_A": 1.95, "within_2.64_A": {"pairs_per_nm2": 2.5, "mean_A": 2.26}}, "Mo-Si": {"shortest_A": 3.43}, "Si-O": {"shortest_A": 1.62, "within_2.12_A": {"pairs_per_nm2": 7.5, "mean_A": 1.64}}, "Si-Si": {"shortest_A": 2.95}}, "work_of_separation_J_m2": 5.44, "parted_face": "The faces keep the interface's own arrangement or number of atoms, so they aren't both perfect.", "work_of_adhesion_against_a_perfect_face_J_m2": 4.83, "work_of_parting_one_layer_within_the_wire_J_m2": 3.98, "bonds_that_the_partners_bare_face_formed_A": {"O-O": [1.45, 1.6, 1.61, 1.61, 1.61, 1.62]}, "partner": "Every layer of it has distorted, by 0.36 to 0.96 Å.", "found_by": "learned potentials' searches over translations and the number of the wire's formula units, with the lowest forms relaxed in r²SCAN. The orientation and termination were chosen, and the interface was kept sharp.", "antisites": "The clean interface already has Mo on a site of the crystal's Si (1.3 Å from the plane). Sites here are named by their atoms in the clean cell. So a guest or vacancy in such an atom's place is really on the other sublattice, and its binding includes that antisite's removal, while the other element in its place restores the crystal's order."}, "in_the_perfect_crystal": [{"form": "in place of Si", "r²SCAN": {"site_without_the_guest": {"neighbours": "9 Si at a mean 2.88 Å and 5 Mo at a mean 2.60 Å", "Voronoi_volume_A3": 13.4}, "guest_to_neighbours_A": {"Mo": [2.54, 2.54, 2.54, 2.54, 2.64], "Si": [2.62, 2.72, 2.72, 2.72, 2.72, 3.22, 3.22, 3.22, 3.22]}, "guest_Voronoi_volume_A3": 13.6, "largest_move_of_the_host_A": 0.09, "guest_Bader_charge_e": -0.89}}], "at_the_interface": [{"form": "in place of Si, 1.5 Å from the plane (the roomiest site)", "such_places_per_nm2": 0.63, "r²SCAN": {"site_without_the_guest": {"neighbours": "5 Mo at a mean 2.63 Å, 5 Si at a mean 2.86 Å and 2 O at a mean 3.64 Å", "Voronoi_volume_A3": 17.9}, "guest_off_that_site_A": 0.95, "guest_to_neighbours_A": {"Mo": [2.3, 2.34, 2.39, 2.54], "O": [2.98, 3.57], "Si": [3.14, 3.39, 3.39, 3.49, 3.51, 3.62, 3.69, 3.7, 3.71, 3.77]}, "guest_Voronoi_volume_A3": 20.2, "largest_move_of_the_host_A": 0.54, "guest_Bader_charge_e": -0.9, "segregation_energy_eV": -2.45}}, {"form": "off its site, 0.5 Å from the plane, with one Si site left empty 1.6 Å away", "such_places_per_nm2": 0.63, "r²SCAN": {"site_without_the_guest": {"neighbours": "6 Si at a mean 2.72 Å, 4 Mo at a mean 2.61 Å and 3 O at a mean 3.60 Å", "Voronoi_volume_A3": 16.0}, "guest_off_that_site_A": 1.61, "guest_to_neighbours_A": {"Si": [2.19, 2.43], "Mo": [2.48, 2.71], "O": [2.98, 3.13, 3.23, 3.31, 3.57, 3.68]}, "guest_Voronoi_volume_A3": 19.5, "largest_move_of_the_host_A": 0.39, "guest_Bader_charge_e": -1.23, "segregation_energy_eV": -2.27}}, {"form": "off its site, 0.5 Å from the plane, with one Si site left empty 1.6 Å away", "such_places_per_nm2": 0.63, "r²SCAN": {"site_without_the_guest": {"neighbours": "6 Si at a mean 2.78 Å and 4 Mo at a mean 2.61 Å", "Voronoi_volume_A3": 17.1}, "guest_off_that_site_A": 1.64, "guest_to_neighbours_A": {"Si": [2.1], "Mo": [2.51, 2.68]}, "guest_Voronoi_volume_A3": 21.0, "largest_move_of_the_host_A": 0.32, "guest_Bader_charge_e": -1.18, "segregation_energy_eV": -2.06}}, {"form": "off its site, 0.3 Å from the plane, with one Si site left empty 1.8 Å away", "such_places_per_nm2": 0.63, "r²SCAN": {"site_without_the_guest": {"neighbours": "5 Si at a mean 2.64 Å, 4 Mo at a mean 2.60 Å and 2 O at a mean 3.44 Å", "Voronoi_volume_A3": 15.9}, "guest_off_that_site_A": 1.77, "guest_to_neighbours_A": {"Si": [2.23, 2.32], "Mo": [2.63, 2.7], "O": [2.86, 3.04, 3.27, 3.52]}, "guest_Voronoi_volume_A3": 20.7, "largest_move_of_the_host_A": 0.35, "guest_Bader_charge_e": -1.2, "segregation_energy_eV": -1.9}}, {"form": "off its site, on the plane, with one Si site left empty 3.0 Å away", "such_places_per_nm2": 0.63, "r²SCAN": {"site_without_the_guest": {"neighbours": "2 O at a mean 1.67 Å", "Voronoi_volume_A3": 15.0}, "guest_off_that_site_A": 2.96, "guest_to_neighbours_A": {"Si": [2.21, 2.32], "Mo": [2.67, 3.01], "O": [3.01, 3.11, 3.22, 3.41, 3.57]}, "guest_Voronoi_volume_A3": 21.1, "largest_move_of_the_host_A": 1.07, "guest_Bader_charge_e": -1.18, "segregation_energy_eV": -1.8}}, {"form": "in place of Si, 0.9 Å from the plane", "such_places_per_nm2": 0.63, "r²SCAN": {"site_without_the_guest": {"neighbours": "4 Si at a mean 2.73 Å, 5 Mo at a mean 2.65 Å and 2 O at a mean 3.58 Å", "Voronoi_volume_A3": 17.2}, "guest_off_that_site_A": 1.13, "guest_to_neighbours_A": {"Mo": [2.27, 2.4, 2.5], "O": [2.9, 3.4]}, "guest_Voronoi_volume_A3": 21.0, "largest_move_of_the_host_A": 0.47, "guest_Bader_charge_e": -0.77, "segregation_energy_eV": -1.53}}], "lowest_form": {"segregation_energy_eV": {"r²SCAN": -2.45, "PBEsol": -1.98, "RPBE": -2.35}, "agreement": "The methods agree on the sign. In r²SCAN, PBEsol and RPBE the interface binds the guest. They span 0.47 eV, or 19% of the largest."}, "cohesion": {"method": "The cell is parted between its two materials by 13 Å of vacuum, with a dipole correction, and relaxed. The change in the work of separation is the guest's energy on the faces less that in its lowest form at the interface (Rice and Wang's measure), so a positive one strengthens it and a negative one embrittles it. This is ideal brittle parting, with no plasticity, and it matters only as far as the guest gathers there. r²SCAN relaxed 8 of the potential's forms on the faces. The two materials stay joined at the cell's second interface.", "lab_check": "This sort missed its lab check, of the sign of a guest's effect on adhesion. With the guest in the lowest form that counted on either face, r²SCAN (in some cases r²SCAN+rVV10) had the right sign in 12 of 13 cases where it lowers a measured adhesion, and in 6 of 11 where it raises one (3 of 11 before we found values on oxides' faces unsound, and stopped counting them). With the guest kept on the wire's face those were 9 of 13 and 9 of 11. Most of the measurements are loose, and a bare face can be far more reactive than a real one.", "doubts": ["The bare oxygen-rich face is far more reactive than a real one, and the lowest way of pairing its oxygens wasn't searched for.", "Some of these results are doubtful; see the notes after them."], "with_the_guest_on_the_face_of_the_wire": {"form": "in place of Si, 0.3 Å beneath the outermost plane of the face of MoSi2", "r²SCAN": {"site_without_the_guest": {"neighbours": "2 Si at a mean 2.33 Å and 2 Mo at a mean 2.91 Å"}, "guest_to_neighbours_A": {"Si": [2.22, 2.25], "Mo": [2.8, 2.84]}, "largest_move_of_the_host_A": 0.23, "guest_Bader_charge_e": -1.2, "segregation_energy_eV": -3.91}, "change_in_work_of_separation_eV_per_guest": {"r²SCAN": -1.46, "PBEsol": -1.64, "RPBE": -1.33}, "at_this_coverage": {"r²SCAN": {"J_m2": -0.15, "percent_of_the_clean_work": -2.7}}, "agreement": "The methods agree on the sign. In r²SCAN, PBEsol and RPBE it lowers the work of this parting, which may not be the easiest. They span 0.31 eV, or 19% of the largest."}, "with_the_guest_on_the_face_of_the_other_material": "No value is given. That parting may be the easier one.", "notes_on_the_results": {"doubts": ["The host's moves on the faces count from a stored cell, which moves by up to 0.2 Å with no guest.", "In r²SCAN, PBEsol and RPBE, on the faces, the cell without the guest is magnetic, and the guest can change its moments.", "The clean MoSi2 parts more easily within itself, so this isn't where the joint would break, and its own atoms may also gain by staying on the other face.", "So its faces are metastable, and the value of a guest that disturbs them is unsure by up to about 2.0 eV."]}}, "structure": {"about": "The lowest form at the interface, relaxed in r²SCAN, in Å, from the guest outwards. The interface is normal to z.", "cell": [[13.552, 0.0, 0.0], [6.744, 11.755, 0.0], [-0.234, 0.089, 22.927]], "atoms": "S 0.00 0.00 0.00; Mo 1.82 1.00 1.01; Mo 1.38 -1.85 -0.36; Mo -0.91 2.20 -0.16; Mo 0.19 0.19 -2.53; O -0.74 2.13 1.95; Si -1.02 -2.96 -0.25; Si -2.05 -1.12 -2.45; Si -3.28 0.81 -0.20; Si 0.21 -2.45 -2.49; Si -2.05 1.48 -2.43; O 2.20 0.43 2.78; Si 3.57 -0.51 -0.29; Si 2.45 -1.11 -2.52; Si 0.20 2.77 -2.44; Si 1.42 3.43 -0.19; Si 2.45 1.48 -2.46; Mo -3.30 -1.80 -0.30; Mo 3.72 2.10 -0.19; Si -3.80 -1.10 1.92; O -2.84 -1.40 3.21; Mo 1.34 -4.30 0.25; Si -1.24 2.87 3.27; Si -3.17 3.39 -0.25; Si 2.93 -0.68 3.70; Si 3.60 -3.15 -0.21; Si -0.89 4.74 -0.29; Si -0.90 -0.47 -4.76; Mo -2.04 -3.76 -2.53; Si 1.33 0.83 -4.74; Mo -4.33 0.18 -2.52; O 1.80 -1.56 4.46; O -1.58 -3.81 2.94; O 3.92 -1.64 2.84; Si -0.71 -4.72 1.93; O -2.39 2.01 4.09; Mo 2.48 -3.76 -2.49; Si -2.09 -2.64 3.94; O -0.82 -2.04 4.70; Mo -2.05 4.07 -2.50; Mo 1.35 -1.78 -4.74; Mo -0.92 2.14 -4.76; O 0.00 3.18 4.28; O 0.90 -4.61 2.54; Mo 4.72 0.18 -2.52; Si -3.16 -4.35 -0.22; Mo 2.48 4.08 -2.50; O -1.90 4.32 2.84; Si -5.50 -0.46 -0.33; Si -4.31 -2.44 -2.50; Si 0.26 -5.01 -2.45; Mo -0.90 -5.61 -0.30; Si -4.31 2.78 -2.50; O -5.12 -0.36 2.59; Si -3.17 0.83 -4.74; Si -0.92 -3.10 -4.77; Si 0.55 -1.70 5.48; Si 4.72 -2.45 -2.50; Mo -5.46 2.14 -0.36; Si 5.20 -2.11 1.95; Si 5.89 0.73 -0.33; Si 0.20 5.39 -2.53; Si 5.17 2.34 1.82; Mo -3.17 -1.78 -4.74; Si 3.61 4.77 -0.30; Si 3.62 -0.46 -4.77; Si 4.73 2.79 -2.48; Si 1.33 3.45 -4.77; O 3.86 0.08 4.78; Si -3.02 5.08 1.94; O 0.31 -0.30 6.25; Si -5.49 -3.10 -0.23; Mo 3.59 2.13 -4.78; O 2.63 3.54 4.65; Si 1.72 5.88 2.00; Si 1.17 3.43 5.36; Si -3.71 1.91 5.03; O 4.76 3.25 3.12; Si 1.37 -4.39 -4.74; O 3.04 5.28 2.76; Si -3.16 3.44 -4.78; Si 3.61 -3.11 -4.74; O -3.18 -3.33 4.91; O -5.06 1.72 4.14; Si -0.95 4.73 -4.80; Si 1.72 -5.51 3.66; O 1.28 2.18 6.38; Si 3.78 4.32 3.84; Si 5.93 3.59 -0.19; O 2.88 -4.61 4.34; Si -6.05 0.71 3.37; Mo 0.23 0.15 -6.99; O -3.60 0.66 6.06; Si -4.30 -5.05 -2.51; O 6.53 1.54 2.35; Si -6.57 -1.14 -2.55; O 0.82 -2.91 6.52; Si -3.15 -4.39 -4.79; Si -5.42 -0.47 -4.79; Si 0.72 0.92 7.22; Si -2.07 -1.16 -6.97; Si 2.46 -1.24 -6.91; Mo -0.90 -5.71 -4.74; Si -2.03 1.48 -7.06; Si 0.20 -2.44 -7.09; Mo -5.44 2.14 -4.76; Si 6.99 1.50 -2.52; Si 5.84 0.83 -4.79; Si 4.72 5.42 -2.54; Si 2.44 1.59 -7.05; Si 5.33 0.13 5.45; Si 3.57 4.75 -4.80; Si 0.20 2.78 -7.12; O -3.89 3.30 5.84; O 6.51 -0.11 4.37; Si -5.42 -3.09 -4.76; O 0.89 4.82 6.15; Mo -5.39 -5.73 -0.32; Si -4.61 -3.18 5.64; Mo -7.76 -1.81 -0.33; Mo -6.57 -3.75 -2.53; O -5.87 -3.16 4.62; O -4.65 -1.78 6.44; O -0.61 1.42 8.00; Mo -2.02 -3.74 -6.98; Mo -4.32 0.17 -6.96; O 4.15 -3.33 6.24; Si -4.05 -0.46 7.14; Si 5.85 3.45 -4.76; Mo 2.50 -3.74 -6.96; O -0.82 -5.03 6.58; O 5.51 1.61 6.05; Mo -2.05 4.11 -7.04; O 1.87 0.37 8.22; O -2.71 -0.91 7.95; Si 0.00 -3.94 7.47; Mo 6.97 4.11 -2.51; Mo 2.47 4.12 -7.02; O 4.72 5.25 4.77; Mo 4.75 0.17 -7.09; O 5.43 -1.01 6.58; Si 0.19 -5.05 -6.96; Si -4.28 -2.45 -7.07; O -5.95 -5.34 3.22; O -1.98 3.69 7.57; Si -4.30 2.76 -7.05; Si -7.61 -4.43 -0.25; O -7.69 -3.30 2.81; Si -3.33 4.32 6.95; Si 4.75 -2.44 -7.09; Si 0.21 5.41 -7.04; Si -6.87 -4.18 3.87; O -1.10 -3.09 8.30; Si 4.70 2.81 -7.08; Si 4.74 -2.28 7.32; O 3.46 -1.79 8.17; O -2.97 5.77 6.34; Si -1.05 -0.46 -9.06; Si -1.26 2.75 8.67; Mo -5.42 -5.71 -4.77; Mo -7.70 -1.76 -4.78; O -4.80 -4.47 6.57; Si 2.96 -0.10 -8.87; O 4.23 3.15 7.73; Si 8.10 4.79 -0.27; Si -2.02 -1.94 9.00; Si 2.64 -0.76 9.09; Mo -0.93 2.14 -9.23; Mo 1.33 -1.89 -9.25; Si 5.69 2.77 7.15; O -5.23 0.10 8.09; Si -4.29 -5.02 -7.06; O 1.09 -4.74 8.38; Si -6.58 -1.15 -7.03; Si 6.08 5.43 5.63; Mo -3.20 -1.80 -9.20; O 6.35 4.08 6.48; O 2.66 5.31 8.02; O -0.05 3.60 9.34; Si 6.99 1.51 -7.01; Si -7.67 -4.39 -4.78; Si -3.21 0.76 -9.53; Si 4.75 5.43 -7.06; O -1.04 -1.08 9.98; Si 1.34 -4.40 -9.01; Si -1.00 -3.05 -9.64; O 1.54 -1.65 9.91; Mo 3.56 2.20 -9.27; Mo -6.56 -3.73 -6.96; O -2.40 2.34 9.73; Si 1.33 3.60 -9.60; Si 3.57 4.22 8.77; O 7.36 5.68 4.67; Si -8.80 -5.07 -2.50; O -7.98 -4.92 4.78; Si 8.10 4.74 -4.77; Si 1.15 1.21 -10.41; Si -3.23 3.34 -9.48; Si 3.56 -3.08 -9.52; Si -5.40 -0.43 -9.13; Si -0.91 4.76 -9.45; O -3.22 -2.62 9.83; O 2.60 3.41 9.77; Mo 6.98 4.11 -6.97; O 3.71 -0.04 10.05; Si -5.35 -5.84 7.23; Mo -5.43 2.12 -9.16; O 6.69 2.22 8.28; O 9.21 5.00 2.93; Mo -0.83 -5.65 -9.30; O 0.96 -0.45 -10.90; Si 3.62 4.76 -9.19; Si 0.25 -1.44 10.87; Si 1.13 3.30 10.41; Si -6.08 1.07 9.09; Si 9.24 5.41 -2.50; Si 5.89 0.99 -9.31; O 0.94 1.78 10.92; Si -3.14 -4.50 -9.69; Si -5.43 -3.00 -9.50; O -5.00 1.78 10.05; O 0.12 -2.77 -11.05; Mo 3.58 -5.67 -9.24; Mo -9.90 -5.74 -0.27; Si -3.60 2.08 10.77; O -2.94 0.75 -11.21; O -7.67 -2.97 8.23; O 4.78 4.98 9.49; O 6.38 0.24 9.94; O -6.61 -5.42 8.16; O 3.06 -5.63 9.93; Si -9.45 -4.71 5.42; O -5.62 -3.67 9.80; Si 5.91 3.49 -9.72; Si 5.09 -0.09 10.89; O 5.12 0.94 -10.85; Si -4.35 -3.31 10.73; Mo -5.44 -5.63 -9.16; O 1.22 4.20 -11.24; O -3.63 3.26 -11.16; O -4.65 -2.39 -11.02; Si -6.99 -4.16 9.11; Mo -7.66 -1.84 -9.34; O 3.64 -4.19 -10.93; O -1.89 5.33 -10.89; Si -8.84 -5.06 -7.04; Mo -9.93 -5.71 -4.75; Si -7.57 -4.34 -9.11; O -0.74 -5.64 -11.30; O 5.55 -1.57 -11.27; O -3.50 -4.65 -11.38; Si 9.26 5.40 -7.00; O 9.04 4.60 8.02; Si 8.14 4.66 -9.12; Si 5.92 4.95 10.65; O 5.98 3.49 -11.41; O 7.39 4.97 9.97; Si 8.49 5.70 9.08; O -8.08 -4.60 10.22; Si -9.37 -5.16 10.98"}, "run_times": ["relaxations with the learned potential PET-MAD, which propose the guest's sites, 3 runs (81 to 260 atoms): 40 to 1,554 s each on 16 vCPUs (AMD EPYC, Intel Xeon).", "r²SCAN relaxation, 3 runs (81 atoms): 43 to 54 s each on 8 vCPUs (AMD EPYC).", "r²SCAN single point, with a search for lower electronic states, in the DFT code, 4 runs (81 atoms): 231 to 268 s each on 8 vCPUs (AMD EPYC).", "PBEsol stresses of the perfect crystal, for its lattice, in the DFT code (3 atoms): 20 s on 16 vCPUs (AMD EPYC).", "PBEsol single point, with a search for lower electronic states, in the DFT code, 4 runs (81 atoms): 78 to 290 s each on 8 vCPUs (AMD EPYC, Intel Xeon).", "RPBE stresses of the perfect crystal, for its lattice, in the DFT code (3 atoms): 19 s on 16 vCPUs (AMD EPYC).", "RPBE single point, with a search for lower electronic states, in the DFT code, 4 runs (81 atoms): 99 to 173 s each on 8 vCPUs (AMD EPYC).", "r²SCAN relaxation, 10 runs (260 atoms): 307 to 508 s each on 16 vCPUs (AMD EPYC, Intel Xeon, Intel Xeon 6975P-C).", "r²SCAN single point, with a search for lower electronic states, in the DFT code, 7 runs (260 atoms): 827 to 3,473 s each on 32 vCPUs (AMD EPYC, Intel Xeon).", "PBEsol single point, with a search for lower electronic states, in the DFT code, 2 runs (260 atoms): 410 to 448 s each on 32 vCPUs (AMD EPYC, Intel Xeon).", "RPBE single point, with a search for lower electronic states, in the DFT code, 2 runs (260 atoms): 518 to 596 s each on 32 vCPUs (AMD EPYC, Intel Xeon).", "r²SCAN relaxation, in which at least one calculation stopped for want of memory, 2 runs: 1,481 to 2,984 s each on 16 vCPUs (AMD EPYC, Intel Xeon).", "r²SCAN relaxation, 13 runs (260 to 432 atoms): 24 to 91 s each on one H100.", "r²SCAN single point, with a search for lower electronic states, in the DFT code, 6 runs (260 to 432 atoms): 57 to 327 s each on one H100.", "PBEsol single point, with a search for lower electronic states, in the DFT code, 5 runs (260 to 432 atoms): 21 to 98 s each on one H100.", "RPBE single point, with a search for lower electronic states, in the DFT code, 5 runs (260 to 432 atoms): 19 to 98 s each on one H100.", "rev-vdW-DF2 stresses of the perfect crystal, for its lattice, in the DFT code (3 atoms): 36 s on 16 vCPUs (Intel Xeon).", "rev-vdW-DF2 single point, with a search for lower electronic states, in the DFT code, 2 runs (81 atoms): 99 to 112 s each on 8 vCPUs (AMD EPYC).", "rev-vdW-DF2 single point, with a search for lower electronic states, in the DFT code, 2 runs (432 atoms): 23 to 34 s each on one H100."]}